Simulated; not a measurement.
{"formula": "SrScPO", "space_group": "Pmc2_1", "property": "Bader charges", "method": {"name": "r²SCAN, with Bader's analysis of the density", "program": "our DFT code", "known_error": "In our tests on over 100 crystals, our DFT code's and VASP's mean charges of an element differed by 0.01 e in the median, and by about 0.3 e at most, in perchlorates, where our DFT code's match a calculation with all the electrons."}, "notes": ["A Bader charge is not an oxidation state: in a salt it's usually smaller, and in an alloy it also counts how the atoms share the space.", "Our own script averages the atoms' charges, and gives any maximum of the density on a bond between two like atoms of a non-metal or metalloid to those atoms.", "The remaining notes are on the crystal's structure and ground state.", "The gap in r²SCAN is typically 20 to 30% too narrow, by our tests."], "structure": {"cell": {"a": 4.506, "b": 6.892, "c": 6.12}, "sites": [["Sr", "2a", 0, 0.2145, 0], ["Sc", "2b", 0.5, 0.3797, 0.4102], ["P", "2a", 0, 0.231, 0.5066], ["O", "2b", 0.5, 0.3726, 0.0792]], "relaxed_in": "r²SCAN", "starting_structure": "a calculated one from the Open Quantum Materials Database"}, "values": {"mean_charges_e": {"Sr": 1.52, "Sc": 1.83, "P": -1.91, "O": -1.44}, "mean_basin_volumes_Å3": {"Sr": 20.2, "Sc": 11.4, "P": 44.9, "O": 18.5}}, "ground_state": {"method": "r²SCAN", "program": "our DFT code", "energy_above_hull_meV_per_atom": 105, "magnetic_order": "none"}, "run_times": {"this_property": ["Our DFT code, r²SCAN single point with Bader charges (8 atoms, 192 k-points): 20 s on 4 vCPUs (AMD EPYC)."]}}